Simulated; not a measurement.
{"formula": "Rb2PbPuTe4", "space_group": "P2/m", "property": "magnetic ground state among collinear orders", "method": {"name": "r²SCAN+rVV10", "program": "dft", "known_error": "On compounds of Ce, Yb and the actinides in our tests, it told rightly whether a magnet has a net moment or is an antiferromagnet in 29 of 41, and gave moments to 30 of 43 that have no magnetic order."}, "notes": ["The moments are spins alone, and a site's is that within a sphere whose radius is about 0.4 of its atom's shortest bond.", "A label such as Te1 counts that element's sites, in the structure's order.", "The values with spin–orbit coupling rest on a further run, with no atom moved and the spins started along c. All the others leave it out. A small change in an actinide's spin doesn't show that the coupling matters little.", "A partly filled 5f shell has several states in r²SCAN, and a calculation can end in one that is up to 0.1 eV per atom above the lowest, with another gap and another ranking of the magnetic orders.", "The moments on plutonium are the spins alone, without the orbital moment, which opposes the spin and is usually as large or larger. The real moments on plutonium, and their order, may be quite different, or they may vanish. With five 5f electrons plutonium's real moment is about 1 μB at most, and with six it is zero, so a larger spin here doesn't mean a larger real moment.", "The ground state's two gaps alone don't show whether spin–orbit coupling has inverted the bands.", "Without spin–orbit coupling, the gap in r²SCAN+rVV10 of a compound of Pb, Bi or Po can be far wider than the real one, as it is in PbTe and Bi₂Te₃."], "caution": "Some of these results are doubtful; see the notes after them.", "structure": {"cell": {"a": 8.028, "b": 4.632, "c": 8.744, "beta": 107.52}, "sites": [["Rb", "1a", 0, 0, 0], ["Rb", "1e", 0.5, 0.5, 0], ["Pb", "1f", 0, 0.5, 0.5], ["Pu", "1g", 0.5, 0, 0.5], ["Te", "2m", 0.2531, 0, 0.7047], ["Te", "2n", 0.2798, 0.5, 0.2998]], "relaxed_in": "r²SCAN+rVV10", "starting_structure": "a calculated one from the Alexandria database"}, "values": {"magnetic_order": "antiferromagnetic", "kind_of_order_is_decided_in_this_method": true, "net_moment_μB_per_formula_unit": 0.0, "site_moments_μB": {"Pu": [4.6, -4.6], "Te1": [0.11, -0.11], "Te2": [0.12, -0.12]}, "with_spin_orbit": {"sizes_of_spin_moments_μB": {"Pu": 4.35}}, "without_it_on_the_same_k_points": {"sizes_of_spin_moments_μB": {"Pu": 4.6}}, "list_of_orders": [{"order": "the ground state's order (spins opposed in none of the Pu–Pu pairs at 4.63 Å, all at 8.03 Å and all at 8.74 Å)", "energy_meV_per_magnetic_atom": -2.9}, {"order": "spins opposed in all of the Pu–Pu pairs at 4.63 Å, all at 8.03 Å and half at 8.74 Å", "energy_meV_per_magnetic_atom": -2.1}, {"order": "spins opposed in all of the Pu–Pu pairs at 4.63 Å, all at 8.03 Å and none at 8.74 Å", "energy_meV_per_magnetic_atom": -2.0}, {"order": "spins opposed in all of the Pu–Pu pairs at 4.63 Å, all at 8.03 Å and all at 8.74 Å", "energy_meV_per_magnetic_atom": -1.5}, {"order": "parallel spins", "energy_meV_per_magnetic_atom": 0}]}, "ground_state": {"method": "r²SCAN+rVV10", "program": "dft", "energy_above_hull_meV_per_atom": 29}, "notes_on_the_results": {"notes": ["By their coarse meshes of k-points, the list's energies can be several meV off.", "Spins are parallel out to 4.63 Å, and opposed in all of the Pu–Pu pairs at 8.03 Å and in all at 8.74 Å. The spins form alternating (1 0 −1) layers, 6.7 Å apart.", "This is the lowest state found from 12 collinear starts. The list's distances and energies, per Pu, are from rougher runs with fewer k-points, on the structure relaxed from parallel spins. With the full k-points, and relaxed only where that promised a gain, this state lies 2.3 meV per Pu below parallel spins. Relaxing this order promised next to no gain, so its structure is the one to which the parallel start relaxed. The list leaves out further states, from −0.6 up."]}}